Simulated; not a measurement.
{"formula": "Ho(SeO3)Cl", "space_group": "Pnma", "property": "lattice thermal conductivity", "of": {"temperature_K": 600}, "method": {"name": "the phonons' Boltzmann equation with three-phonon, four-phonon and isotope scattering, and wave-like tunnelling between branches, on forces from r²SCAN", "program": "Our DFT code, phono3py 4.13 and FourPhonon 1.3, with our own scripts for the force constants", "known_error": "In our test of r²SCAN near 300 K on 7 crystals with such strongly damped phonons, it was typically a factor of 1.4 from the measured value, and mostly too low."}, "notes": ["The conductivity is a mean over directions, for the perfect lattice as it is at 0 K, whether or not that survives to this temperature.", "The force constants were fitted to the forces in 58 randomly displaced supercells, with Born charges found by perturbation theory in our DFT code with r²SCAN.", "The strongest bonds set the cubic forces' share, which says little of a loosely held atom.", "The carriers' medians are weighted by the heat that each mode carries, and that of the free path needn't be the product of the other two. These medians follow whichever modes still carry the heat, so more scattering can raise them.", "The carriers' speed along a direction is only its part that way, and the figures that name no direction are of the mean.", "Branches are counted from the lowest at each wavevector.", "The phonons' mesh has 245 wavevectors, and a listed mode's share of the heat is that of all its equivalent wavevectors together. The modes nearest Γ also stand for the longer waves that the mesh misses, so their shares, and those of the lowest frequencies, depend on the mesh. The four-phonon rates are sampled at random, so the lifetime and share of a mode that is scattered mostly that way can be far off.", "Tunnelling between branches is in the conductivity, and is left out of the shares of the heat and of the medians.", "The 4f levels of Ho, which scatter phonons and hold heat in a real crystal, are left out.", "An element's sites are numbered in the order in which the structure lists them.", "Wavevectors q are in the reciprocal axes of the conventional cell.", "Our tests of these vibrations against measurement had no crystal with a partly filled 4f shell in the core.", "The remaining notes are on the crystal's structure and ground state.", "Ho is calculated as trivalent, with its 4f electrons held in the core, so their moment and levels are left out. Its PAW file is pslibrary's, regenerated with an added f projector that was set by agreement with VASP.", "The gap in r²SCAN is usually too narrow, but the 4f levels that are left out, above all Pr's and Tb's, can really lie inside a wide gap, and make the real one narrower still."], "caution": "Some of these results are doubtful; see the notes after them.", "structure": {"cell": {"a": 7.267, "b": 6.902, "c": 8.751}, "sites": [["Ho", "4c", 0.1023, 0.25, 0.0386], ["Se", "4c", 0.211, 0.25, 0.6327], ["Cl", "4c", 0.4344, 0.25, 0.1851], ["O", "4c", 0.2502, 0.25, 0.821], ["O", "8d", 0.1402, 0.5725, 0.0692]], "relaxed_in": "r²SCAN", "starting_structure": "a measured one from the Crystallography Open Database"}, "values": {"conductivity_W_per_m_K": 1.2, "conductivity_by_axis_W_per_m_K": {"a": 0.67, "b": 1.8, "c": 1.1}, "isotopically_pure_conductivity_W_per_m_K": 1.2, "conductivity_in_100_nm_grains_W_per_m_K": 1.1, "conductivity_by_axis_within_one_100_nm_grain_W_per_m_K": {"a": 0.61, "b": 1.7, "c": 1.0}, "frequency_below_which_heat_is_carried_in_100_nm_grains_cm-1": {"50%": 46, "90%": 202}, "percent_of_heat_by_the_lowest_three_branches_in_100_nm_grains": 60, "lattice_thermal_diffusivity_mm2_per_s": 0.58, "isochoric_heat_capacity_MJ_per_m3_K": 2.12, "heat_carriers": {"median_free_path_nm": 9.4, "median_speed_km_per_s": 2.2, "median_lifetime_ps": 3.0, "percent_of_heat_capacity_that_carries_half_the_heat": 0.92}, "heat_carriers_along_the_best_direction": {"median_speed_km_per_s": 2.3, "median_lifetime_ps": 2.6, "percent_of_heat_capacity_that_carries_half_the_heat": 0.61}, "heat_carriers_along_the_worst_direction": {"median_speed_km_per_s": 1.5, "median_lifetime_ps": 4.1, "percent_of_heat_capacity_that_carries_half_the_heat": 0.29}, "frequency_below_which_heat_is_carried_cm-1": {"50%": 44, "90%": 174}, "percent_of_heat_by_frequency_cm-1": {"0 to 100": 82, "100 to 200": 10, "200 to 300": 2, "300 to 400": 1, "400 to 500": 1, "500 to 600": 1, "over 600": 5}, "percent_of_heat_by_branch": {"1": 18, "2": 26, "3": 21, "4": 8, "5": 1, "6": 1, "7 to 72": 24}, "modes_that_carry_the_most_heat": [{"branch": 2, "at": "q = (0, 1/7, 0)", "equivalent_wavevectors": 2, "frequency_cm-1": 14, "speed_km_per_s": 2.0, "lifetime_ps": 52, "percent_of_heat": 3.5}, {"branch": 3, "at": "q = (1/7, 1/7, 0)", "equivalent_wavevectors": 4, "frequency_cm-1": 41, "speed_km_per_s": 5.4, "lifetime_ps": 4.2, "percent_of_heat": 3.2}, {"branch": 3, "at": "q = (0, 1/7, 0)", "equivalent_wavevectors": 2, "frequency_cm-1": 41, "speed_km_per_s": 5.5, "lifetime_ps": 5.5, "percent_of_heat": 2.6}, {"branch": 2, "at": "q = (2/7, 1/7, 1/5)", "equivalent_wavevectors": 8, "frequency_cm-1": 43, "speed_km_per_s": 4.1, "lifetime_ps": 3.6, "percent_of_heat": 2.5}, {"branch": 2, "at": "q = (1/7, 0, 1/5)", "equivalent_wavevectors": 4, "frequency_cm-1": 19, "speed_km_per_s": 2.3, "lifetime_ps": 17, "percent_of_heat": 2.5}, {"branch": 2, "at": "q = (1/7, 1/7, 1/5)", "equivalent_wavevectors": 8, "frequency_cm-1": 39, "speed_km_per_s": 3.3, "lifetime_ps": 4.4, "percent_of_heat": 2.3}, {"branch": 3, "at": "q = (0, 1/7, 1/5)", "equivalent_wavevectors": 4, "frequency_cm-1": 46, "speed_km_per_s": 4.2, "lifetime_ps": 3.9, "percent_of_heat": 2.0}, {"branch": 2, "at": "q = (1/7, 1/7, 0)", "equivalent_wavevectors": 4, "frequency_cm-1": 23, "speed_km_per_s": 2.3, "lifetime_ps": 14, "percent_of_heat": 2.0}], "heat_capacity_weighted_anharmonic_linewidth_percent_of_frequency": 7.2, "that_linewidth_without_four_phonon_scattering_percent": 3.8, "cubic_forces_at_classical_thermal_displacements_percent_of_harmonic": 22, "four_phonon_percent_of_heat_carrying_phonons_scattering": 31, "tunnelling_percent_of_conductivity": 28}, "ground_state": {"method": "r²SCAN", "program": "our DFT code", "energy_above_hull_meV_per_atom": 0, "magnetic_order_without_4f_moments": "none"}, "notes_on_the_results": {"notes": ["The conductivity would be 41% higher without four-phonon scattering, and unchanged in the relaxation-time approximation.", "Our own correction for the longest sound waves, which phono3py's mesh samples poorly, gives 10% of the conductivity.", "The grains' walls are taken to scatter every phonon. The conductivity in grains includes 0.35 W/(m K) of tunnelling, which was calculated again with the walls' scattering added to the modes' widths. The values by axis within one grain include tunnelling.", "Tunnelling isn't calculated again for the mean values without four-phonon scattering and with one isotope of each element, but is held at 0.35 W/(m K).", "By the fitted force constants, the lowest optical mode at Γ is 42 cm⁻¹, moving the atoms mostly along b, with 47% of its kinetic energy on Ho, 36% on Se and 13% on O (12% on O2); and the lowest mode of the waves that double the cell, at q = (1/2, 0, 0), is 28 cm⁻¹, moving the atoms mostly along b, with 50% of its kinetic energy on Ho, 25% on Se, 14% on O (11% on O2) and 11% on Cl. Under 40 cm⁻¹ the fit can be off by tens of cm⁻¹, and can hide a weak instability. A mode can be low because its atoms are heavy, so these shares needn't show which atom is held most loosely.", "At 600 K its phonons are strongly damped. Heat then also shifts their frequencies, which is left out, and can change the value by a third or more.", "A separate calculation of its harmonic spectrum, by frozen waves, found no imaginary mode at its own wavevectors."]}, "run_times": {"this_property": ["Drawing of randomly displaced supercells: 3 s on 4 vCPUs (AMD EPYC).", "Our DFT code, r²SCAN single point, 62 runs: from 8 s (72 atoms, 4 k-points) to 40 s (120 atoms, 6 k-points) on 16 vCPUs (AMD EPYC), summing to 20 min.", "Our DFT code, r²SCAN DFPT permittivity and Born charges with their ground state (24 atoms, 24 k-points, 96-point k-mesh for the field's response in a reduced basis): 3.5 min on 16 vCPUs (AMD EPYC).", "phono3py and FourPhonon, phonon Boltzmann transport with three-phonon scattering and randomly sampled four-phonon processes, after a fit of force constants to given forces (24 atoms, 245 three-phonon q-points): 8.2 min on 16 vCPUs (Intel Xeon).", "Together these used 8.3 vCPU-hours."]}}